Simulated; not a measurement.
{"formula": "Y2B3C2", "space_group": "Cmmm", "property": "optical response and colour of a metal", "method": {"name": "r²SCAN", "program": "dft", "known_error": "In our tests on 21 metals, its reflectance near 633 nm missed the measured one by 4 percentage points in the median, but by 19 to 28 in copper, TiN and AuAl₂, and in an earlier test by 38 in VN."}, "notes": ["The spectrum is that of independent particles, without local fields or spin–orbit coupling. The free electrons' damping isn't calculated, but taken as 0.1 eV. The transitions between bands are smeared by 0.1 eV, and their lifetimes, which would smooth peaks and dips, are left out.", "A reflectance is a flat surface's at normal incidence, and the colour is that of its mirror reflection in daylight. They and ε are means over polarisations. The film is free-standing and has that mean ε, and the sunlight is AM1.5G. The sphere is far smaller than the wavelength, and a value for a range is a mean over photon energy. The dip is the lowest clear local minimum from 390 to 750 nm, and its place is only rough.", "The lowest plasmon is taken as the first energy at which ε₁ rises through zero with an ε₂ under 2, or under 5 if that zero is sharp. The strongest peak of energy loss can lie far higher. Over 8 eV ε₁ often grazes zero, so the plasmon can be many eV wide, and another zero could have counted. Its energy hasn't been tested against measurement."], "structure": {"cell": {"a": 3.394, "b": 13.7, "c": 3.643}, "sites": [["Y", "4i", 0, 0.1361, 0], ["B", "2c", 0.5, 0, 0.5], ["B", "4j", 0, 0.2829, 0.5], ["C", "4j", 0, 0.3953, 0.5]], "relaxed_in": "r²SCAN", "starting_structure": "a measured one from the Crystallography Open Database"}, "values": {"unscreened_plasma_energy_of_free_electrons_eV": 4.73, "least_unscreened_plasma_energy_over_polarisations_eV": 4.11, "polarisation_of_plasmon_and_onset": "along b", "lowest_plasmon_eV": 15.84, "interband_onset_eV": null, "reflectance_percent": {"450 nm": 29, "550 nm": 31, "633 nm": 37, "650 nm": 38}, "permittivity_at_633_nm": {"ε1": 0.51, "ε2": 8.0}, "dip_in_reflectance": {"wavelength_nm": 500, "reflectance_percent": 29}, "interband_ε2": {"0.5 eV": 17, "0.75 eV": 11, "1 eV": 8.4, "1.25 eV": 7.4, "1.5 eV": 8.4, "2 eV": 7.5, "3 eV": 7.1, "5 eV": 5.8}, "colour_CIELAB": {"L*": 63, "a*": 6, "b*": 4, "C*": 7}, "sunlight_absorbed_by_an_opaque_piece_percent": 53, "daylight_through_a_10_nm_film_percent": 51, "width_of_hyperbolic_range_eV": 0.0, "absorption_of_a_small_sphere_in_water_um2_per_um3": {"400 to 700 nm": 20, "700 to 1350 nm": 13}, "mean_interband_ε2_from_800_to_2500_nm": 9.5}, "ground_state": {"method": "r²SCAN", "program": "dft", "energy_above_hull_meV_per_atom": 3, "magnetic_order": "none"}, "notes_on_the_results": {"notes": ["The free electrons' plasma energy is 4.73 eV (4.5 along a, 5.5 along b and 4.1 along c). The plasmon is given for light polarised along b, where the crystal conducts best. That polarisation's ε₁ first rises through zero at 2.00 eV, but with an ε₂ of 9.6 that is too damped to count as a plasmon. The lowest zero that is sharp, or has little loss, is the plasmon at 15.84 eV.", "Up to 8 eV, the mean ε₂ of the transitions between bands has a local peak of 8.2 at 3.9 eV. For light polarised along b, the ε₂ of the transitions between bands is already over 1 at 0.3 eV, the lowest energy that is looked at, so no onset is given. A clear window, in which it stays under 1 just above the plasmon, is looked for only where the plasmon lies under 5 eV.", "At 633 nm, by axis, ε is 3.3 + 5.7i along a, −0.25 + 9.7i along b and −1.5 + 8.7i along c. Depending on the polarisation, it reflects 26% along a, 42% along b and 44% along c, a contrast of 18 points.", "The absorption of a small sphere of it in water has no strong, clear peak between 0.5 and 5 eV, but rises to 46 μm² per μm³ by 5 eV. The sphere's plasmon needs ε₁ near −3.5 and a small ε₂.", "From 5.61 eV to 6.50 eV, ε₁ is negative for one polarisation and positive for another, and that is the widest of several such stretches. But to count as hyperbolic it has to be larger in size than ε₂ in both, and no such range is 0.05 eV wide. Within that stretch it comes nearest at 6.08 eV, where ε is 2.7 + 5.1i along a, −2.5 + 5.1i along b and 2.1 + 5.4i along c."]}, "run_times": {"this_property": ["r²SCAN single point with independent-particle optics (7 atoms, 720 k-points, 38 empty bands): 10 min on 4 vCPUs (AMD EPYC)."]}}